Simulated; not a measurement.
{"film": "amorphous In–Ga oxide (In:Ga = 1:2)", "defect": "an oxygen vacancy", "method": "Plane-wave PAW DFT in VASP 6.6.1, with the potentials In_d, Ga_d_GW, Zn, O and H, at 450 eV, in a periodic amorphous cell of about 72 metal atoms, made self-consistent at the one k-point (¼, ¼, ¼). Each run begins with a rough one in PBEsol, which in a charged cell gives a BRMIX warning, as it starts from neutral atoms. Every run is a single point at a structure that r²SCAN relaxed in our DFT code, in a cell that a learned potential had quenched. A defect's structure is a minimum from a search about one site. It needn't be the lowest there, nor its charge the stable one. The cell has one defect for about 100 O, and a uniform background cancels any charge. Its O are matched to the perfect film's by the least movement, which also names any vacant site, and a distance from the defect is from the nearest of that site and its H. The O K edge is the absorption of X-rays by one O's 1s electron, in the dipole approximation, as the mean of three polarisations. The cell is made self-consistent, without spin, with a whole 1s electron or half of one taken from that O and from the cell, in the meta-GGA r²SCAN or LAK. With that density held, the empty levels are found at four special k-points. A line's energy is its level, plus the cost in total energy of the whole hole in the same functional, plus one constant for each method, which puts crystalline ZnO's highest peak at 537.6 eV, the median of seven published spectra, which span 1.1 eV. Lines are Gaussians, 1 eV wide at half height, and there are no vibrations or excitations of a second electron. Everything is for 528 to 548 eV. The edge is where the cross-section first reaches 0.25 Mb, the mean energy is weighted by it, and a peak is a maximum that stands out by 3% of the highest. An initial-state shift is the depth of r²SCAN's 1s level with no hole, less the mean in the perfect cell. For that, the levels of the half of the atoms that lie furthest from the defect are aligned with the perfect cell's. The O is the hydroxyl's, or at a vacancy the one within 4 Å whose level the vacancy changes most, up or down. It's compared with the O at the same site of the perfect film. A film's spectrum would be the mean over all its O. The initial-state shifts aren't corrected for the charged defect's periodic images or background. In, Ga and Zn count as bonded to O within 2.65, 2.35 and 2.5 Å, and to H within 2.45, 2.2 and 2.25, and H to O within 1.3.", "film's_making": "The film is modelled by 8 cubic, periodic and stoichiometric cells of 180 atoms, with no surface and no hydrogen of their own. A learned potential cooled each from a melt, at 10 K/ps from 1,900 to 700 K, at no pressure. r²SCAN relaxed the cells to zero pressure, though a cube keeps a shear stress of about 1 GPa, and aged them: it put a vacancy (neutral, and +2) or a proton at each O, or a hydride beside each metal atom, relaxed, undid that and relaxed again, and kept any form that was over 0.04 eV lower with no O–O or metal–metal bond. A wider search can still find lower ones. A sputtered or ALD film isn't made so, and its structure may differ.", "known_errors": "At three sites in r²SCAN with a whole hole, a 3×3×3 mesh in place of the four k-points changed the cross-section by 1% on average, and moved the edge and peaks by at most 0.1 eV, though a faint peak can come or go. No larger cell was tried, and no second code has repeated a spectrum.", "lab_check": "Six measured peaks of crystalline β-Ga₂O₃, In₂O₃ and Mg(OH)₂ were compared with our nearest ones. On the scale that we had fixed beforehand, from the highest peaks of ZnO and MgO, r²SCAN's with a whole hole were 1.0 eV off on average, or 30% of the peaks' spacing, which misses our bar of 15%. That matched different peaks of MgO, so after seeing the spectra we set the scale here on ZnO alone. On it the miss is 0.5 eV (15%) with a whole hole in either functional, which is no fresh test. Half a hole does as well on the oxides, but gives no separate first peak in the hydroxide. The heights weren't checked, and we found no measured spectrum of a film like these or of a defect.", "series": "O K edges: oxygen vacancies in amorphous In–Ga oxide (In:Ga = 1:2)", "cell": {"name": "cell 1, site 135", "atoms_with_no_defect": "In24 Ga48 O108", "side_Å": 13.02, "film's_density_g/cm³": 5.82}, "charge": "+2", "metals_about_the_vacant_site_in_the_perfect_film": "InGa2", "atoms_within_4_Å_of_the_defect_or_described_below,_by_their_numbers_in_this_cell,_xyz_in_Å": "the vacant site: 0.00 0.00 0.00; O 142: 0.29 0.60 1.67; O 123: -0.82 -0.57 -1.84; Ga 51: 0.73 0.45 -1.93; In 18: 1.77 -0.72 0.94; Ga 41: -1.45 1.04 1.34; O 152: 2.06 0.60 -0.71; Ga 64: -0.81 -2.29 -0.98; O 134: 0.60 -2.60 0.23; O 101: -2.83 0.43 0.29; O 92: -2.00 -2.27 0.50; O 93: -1.11 2.79 1.09; O 104: 0.69 -1.62 2.82; Ga 43: -0.11 -0.07 3.41; O 116: 0.76 2.01 -2.88; O 73: -1.88 0.43 3.10; O 121: 3.07 -1.96 -0.42; O 158: 1.88 -0.54 -3.14; O 96: 0.69 -2.88 -2.30; Ga 67: -3.55 -1.29 0.67; In 7: -0.53 -3.28 1.96; O 172: 3.10 -0.02 2.39; In 16: -2.60 0.07 -2.95", "about_this_form": ["A wider search in r²SCAN has since found a lower form at this site and charge.", "The film doesn't go back once this defect is undone, so its changes include a lasting rearrangement."], "O": "atom 134", "is": "the most changed O within 4 Å", "neighbours_(and_how_many_O_each_metal_has)": "Ga at 1.88 Å (5 O), Ga at 2.02 Å (6 O), In at 2.17 Å (6 O), In at 2.33 Å (6 O)", "from_the_defect_Å": 2.68, "in_the_perfect_film": "Ga at 1.85 Å (5 O), Ga at 1.91 Å (6 O), In at 2.07 Å (6 O)", "moved_from_there_Å": 0.41, "initial-state_shift_in_r²SCAN_eV": 0.34, "of_which_the_change_from_the_perfect_film_eV": 0.88, "absorption_in_the_perfect_film": {"cross-section_in_Mb_at_every_0.5_eV_from_528_eV": {"r²SCAN, whole hole": "0.00 0.00 0.00 0.00 0.00 0.01 0.04 0.10 0.20 0.34 0.56 0.80 0.80 0.76 0.78 0.66 0.57 0.56 0.57 0.65 0.78 0.86 0.87 0.84 0.85 0.88 0.83 0.70 0.58 0.51 0.46 0.40 0.36 0.38 0.40 0.36 0.35 0.35 0.34 0.33 0.31", "r²SCAN, half a hole": "0.00 0.00 0.00 0.00 0.01 0.03 0.07 0.13 0.21 0.32 0.53 0.72 0.71 0.76 0.83 0.71 0.61 0.57 0.59 0.69 0.80 0.89 0.93 0.95 1.02 1.02 0.95 0.93 0.88 0.78 0.66 0.52 0.47 0.50 0.47 0.45 0.45 0.43 0.41 0.39 0.36", "LAK, whole hole": "0.00 0.00 0.00 0.00 0.00 0.01 0.04 0.10 0.20 0.33 0.56 0.79 0.77 0.74 0.77 0.65 0.57 0.56 0.56 0.63 0.75 0.83 0.84 0.82 0.80 0.83 0.77 0.67 0.56 0.49 0.44 0.40 0.36 0.38 0.40 0.36 0.35 0.34 0.33 0.32 0.30"}, "peaks_in_eV_(and_Mb)": {"r²SCAN, whole hole": "533.7 (0.83), 534.8 (0.79), 538.8 (0.87), 540.5 (0.88), 544.8 (0.40)", "r²SCAN, half a hole": "534.9 (0.83), 540.2 (1.04), 544.5 (0.50)", "LAK, whole hole": "533.7 (0.81), 534.9 (0.77), 538.8 (0.85), 540.4 (0.83), 544.9 (0.40)"}, "edge_eV": {"r²SCAN, whole hole": 532.21, "r²SCAN, half a hole": 532.23, "LAK, whole hole": 532.22}, "mean_energy_eV": {"r²SCAN, whole hole": 539.11, "r²SCAN, half a hole": 539.51, "LAK, whole hole": 539.1}}, "absorption_with_the_defect": {"cross-section_in_Mb_at_every_0.5_eV_from_528_eV": {"r²SCAN, whole hole": "0.00 0.00 0.00 0.00 0.00 0.00 0.01 0.06 0.17 0.36 0.58 0.83 0.98 1.08 1.12 0.97 0.77 0.69 0.61 0.58 0.58 0.60 0.62 0.62 0.62 0.59 0.61 0.65 0.62 0.50 0.44 0.42 0.40 0.38 0.36 0.33 0.31 0.33 0.35 0.34 0.33", "r²SCAN, half a hole": "0.00 0.00 0.00 0.00 0.00 0.01 0.04 0.11 0.22 0.35 0.54 0.78 0.93 0.99 1.12 1.12 0.97 0.84 0.73 0.70 0.71 0.74 0.78 0.79 0.71 0.69 0.73 0.76 0.74 0.67 0.60 0.55 0.50 0.45 0.42 0.39 0.41 0.43 0.41 0.39 0.37", "LAK, whole hole": "0.00 0.00 0.00 0.00 0.00 0.00 0.02 0.07 0.18 0.36 0.58 0.83 0.96 1.08 1.12 0.95 0.73 0.65 0.59 0.56 0.55 0.57 0.59 0.59 0.58 0.55 0.56 0.61 0.60 0.50 0.43 0.41 0.40 0.39 0.36 0.34 0.32 0.34 0.35 0.34 0.32"}, "peaks_in_eV_(and_Mb)": {"r²SCAN, whole hole": "534.9 (1.13), 539.8 (0.63), 541.6 (0.65)", "r²SCAN, half a hole": "535.2 (1.15), 539.3 (0.80), 541.6 (0.76), 546.5 (0.43)", "LAK, whole hole": "534.9 (1.13), 539.6 (0.59), 541.7 (0.62), 546.9 (0.35)"}, "edge_eV": {"r²SCAN, whole hole": 532.23, "r²SCAN, half a hole": 532.13, "LAK, whole hole": 532.21}, "mean_energy_eV": {"r²SCAN, whole hole": 538.76, "r²SCAN, half a hole": 539.04, "LAK, whole hole": 538.76}}, "change_from_the_perfect_film_eV": {"edge": {"r²SCAN, whole hole": 0.03, "r²SCAN, half a hole": -0.1, "LAK, whole hole": -0.01}, "mean energy": {"r²SCAN, whole hole": -0.35, "r²SCAN, half a hole": -0.48, "LAK, whole hole": -0.34}}, "run_times": ["r²SCAN ground state, with core levels and field gradients, in VASP, 2 runs (179 to 180 atoms): 533 to 684 s each on 16 vCPUs (AMD EPYC).", "r²SCAN single point with a core hole, and its absorption at that density, in VASP, 2 runs (179 to 180 atoms): 2,185 to 4,816 s each on 16 vCPUs (Intel Xeon).", "r²SCAN single point with half a core hole, and its absorption at that density, in VASP, 2 runs (179 to 180 atoms): 2,229 to 2,677 s each on 16 vCPUs (AMD EPYC, Intel Xeon).", "LAK single point with a core hole, and its absorption at that density, in VASP, 2 runs (179 to 180 atoms): 3,233 to 3,401 s each on 16 vCPUs (AMD EPYC, Intel Xeon).", "LAK ground state, with core levels and field gradients, in VASP, 2 runs (179 to 180 atoms): 874 to 1,046 s each on 16 vCPUs (Intel Xeon)."]}